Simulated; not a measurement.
{"formula": "Na3Mg2FeO6", "space_group": "C2/m", "property": "band gap", "method": {"name": "HSE06, without phonons or spin–orbit coupling", "program": "dft", "known_error": "In our tests on 44 magnetic insulators of 3d metals, HSE06 missed the measured gap, mostly an edge of absorption, by 0.7 eV on average, and was usually too wide."}, "notes": ["The least direct gap is taken within one spin.", "HSE06's band edges were sought on its k-mesh, at points where the ground state's bands lie at or near their edges, and where its own levels pointed to a narrower gap. So a place that symmetry doesn't fix is usually taken from those bands, and is only rough.", "Coordinates of k are in the reciprocal axes of the conventional cell.", "The remaining notes are on the crystal's structure and ground state.", "r²SCAN+U can choose the wrong magnetic order, or give one to a crystal that really has none."], "caution": "The crystal's structure or ground state is in some doubt; see the notes after the results.", "structure": {"cell": {"a": 5.181, "b": 8.968, "c": 5.577, "beta": 108.2}, "sites": [["Na", "2a", 0, 0, 0], ["Na", "4g", 0, 0.3326, 0], ["Mg", "4h", 0, 0.1666, 0.5], ["Fe", "2d", 0, 0.5, 0.5], ["O", "4i", 0.2603, 0, 0.6968], ["O", "8j", 0.2199, 0.3465, 0.6996]], "relaxed_in": "r²SCAN+U (U = 2.5 eV on Fe)", "starting_structure": "a calculated one from the Alexandria database"}, "values": {"band_gap_eV": 2.4, "gap_type": "indirect", "valence_top_at": "Γ", "conduction_bottom_at": "zone-boundary point k = (0, 1, 0.5)", "least_direct_gap_eV": 2.79, "least_direct_gap_at": "near k = (0.02, 0.61, 0.44)", "sizes_of_the_largest_moments_within_atomic_spheres_μB": {"Fe": 2.9}}, "ground_state": {"method": "r²SCAN+U", "program": "dft", "energy_above_hull_meV_per_atom": 0, "band_gap_eV": 1.5, "magnetic_order": "ferromagnetic", "kind_of_order_is_decided_in_this_method": false}, "notes_on_the_results": {"notes": ["Both edges belong to the majority spin.", "The remaining notes are on the crystal's structure and ground state.", "The magnetic order is undecided, since the lowest states are too close to rank with confidence.", "The gap depends on the order: in r²SCAN+U and on the same k-points, another state, with opposed spins and no net moment, has a gap that is 0.16 eV wider."]}, "run_times": {"this_property": ["HSE06 single point with band energies (12 atoms, 63 k-points, bands at 10 k-points, spin-polarised): 12 s on 16 vCPUs (AMD EPYC)."]}}